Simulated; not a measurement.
{"formula": "GaN", "space_group": "P6_3mc", "property": "a first look at the mean thermal expansion and, from orthorhombic up, each axis's", "method": {"name": "quasi-harmonic phonons in a learned potential, starting from the crystal as relaxed in r²SCAN", "program": "the learned potential PET-MAD", "settings": {"potential": "PET-MAD"}, "run_in": "PET-MAD", "by_quantity": ["bulk modulus: PET-MAD, Reuss's bound at 300 K, on a structure that the potential relaxed and DFT didn't", "Grüneisen parameter: PET-MAD, quasi-harmonic to first order, on a structure that the potential relaxed and DFT didn't, at 300 K", "heat capacity: PET-MAD, quasi-harmonic to first order, at constant pressure, on a structure that the potential relaxed and DFT didn't, at 300 K", "linear thermal expansion: PET-MAD, quasi-harmonic to first order, on a structure that the potential relaxed and DFT didn't, at 300 K; a mean over directions", "mean linear thermal expansion: PET-MAD, quasi-harmonic to first order, on a structure that the potential relaxed and DFT didn't; a mean over directions"], "in_general": "The potential, not DFT, relaxes the crystal, whose phonons are calculated with it pulled and pushed. Grüneisen's relation gives the expansion, at the volume of 0 K. A potential's phonons can change erratically with strain. Which axis expands most is often wrong. The potential gives the forces and stresses. Our own scripts relax the crystal and take its compliance and force constants by finite differences, phonopy interpolates those, and the scripts sum over the modes.", "caveats": ["This first-order formula was chosen here over the full quasi-harmonic one because it matched measured expansions better, and this crystal may have been among those compared."]}, "caution": "Some of these results are doubtful; see the notes after them.", "structure": {"cell": {"a": 3.183, "c": 5.183}, "sites": [["Ga", "2b", "1/3", "2/3", 0], ["N", "2b", "1/3", "2/3", 0.3769]], "relaxed_in": "r²SCAN", "starting_structure": "a calculated one from the Materials Project"}, "values": {"mean_linear_thermal_expansion_at_300_K_by_a_learned_potential_in_10⁻⁶/K": 4.3, "mean_linear_thermal_expansion_from_300_to_1000_K_by_a_learned_potential_in_10⁻⁶/K": 6.0, "mean_Grüneisen_parameter_at_300_K_by_a_learned_potential": 0.92, "thermal_pressure_coefficient_at_300_K_by_a_learned_potential_in_MPa/K": 2.37, "Reuss_bulk_modulus_at_300_K_by_a_learned_potential_in_GPa": "182.7 (and 188.8 at 0 K without vibrations)", "heat_capacity_at_constant_pressure_at_300_K_by_a_learned_potential_in_J/(K·mol_of_atoms)": 17.8, "thermal_expansion_along_a_at_300_K_by_a_learned_potential_in_10⁻⁶/K": 4.4, "thermal_expansion_along_b_at_300_K_by_a_learned_potential_in_10⁻⁶/K": 4.4, "thermal_expansion_along_c_at_300_K_by_a_learned_potential_in_10⁻⁶/K": 4.2}, "notes_on_the_results": {"notes": ["Thermal expansion, quasi-harmonic to first order, in the learned potential PET-MAD, which learned r²SCAN. The potential itself relaxed the crystal, to 11.37 Å³ per atom, and every value here is for that structure, which DFT didn't relax. The phonons are on a dense mesh, with the crystal pulled and pushed a little. The axes are those of its cell in P6_3mc, with a = 3.18 and c = 5.18 Å. The values along them are very unsure: the length of our pulls alone can part two equivalent directions by 10 × 10⁻⁶/K, as it did when hcp Zr was treated as orthorhombic. It leaves out electrons, spins, defects, melting and other changes of phase, and any anharmonicity beyond the modes' shift with strain.", "At 300 K the mean linear coefficient is 4.3 × 10⁻⁶/K: 4.4 across c and 4.2 along c. The mean coefficient is 0.9 at 100 K, 2.8 at 200 K, 5.2 at 400 K, 5.8 at 500 K, 6.3 at 700 K, 6.6 at 1000 K and 6.8 at 1300 K, and averages 6.0 from 300 to 1000 K. The modes and the stiffness are kept as at 0 K, so a real crystal's coefficient usually rises further when hot.", "At 300 K the coefficient is the mean Grüneisen parameter, 0.92, times the heat capacity, 2.57 J/(K cm³), over three times the bulk modulus, 183.8 GPa by Reuss's bound, all at the volume that zero-point motion gives at 0 K. The first two multiply to the thermal pressure coefficient, by which the pressure rises at fixed volume: 2.37 MPa/K.", "The lower half of the modes, at 209 cm⁻¹ on average and with 93% of their kinetic energy on Ga, have a Grüneisen parameter of 0.59, and add 1.8 × 10⁻⁶/K to the mean coefficient. For the upper half (616 cm⁻¹, 93% on N) those are 1.52 and 2.5.", "If the cell were held, the thermal pressure would grow by 2.40 across c and 2.33 along c, in MPa/K. The compliances that turn that into strain, at the volume of 0 K, are S₁₁ + S₁₂ = 2.38, S₁₃ = −0.57 and S₃₃ = 2.96 per TPa.", "Zero-point motion changes the static crystal's volume by +0.76%, and warming to 300 K by a further +0.17%. That takes the bulk modulus from the static crystal's 188.8 GPa to 182.7. The heat capacity at 300 K is 17.7 J/(K·mol of atoms) at constant volume, and 17.8 at constant pressure."], "on_the_method": {"caveats": ["The phonons are on a dense mesh, with the crystal pulled and pushed a little. The axes are those of its cell in P6_3mc, with a = 3.18 and c = 5.18 Å. The values along them are very unsure: the length of our pulls alone can part two equivalent directions by 10 × 10⁻⁶/K, as it did when hcp Zr was treated as orthorhombic. It leaves out electrons, spins, defects, melting and other changes of phase, and any anharmonicity beyond the modes' shift with strain."]}}, "run_times": {"this_calculation": ["The learned potential PET-MAD, relaxation (4 atoms): 13 s on 4 vCPUs (AMD EPYC).", "The learned potential PET-MAD, relaxation, and quasi-harmonic phonons in supercells (4-atom unit cell): 80 s on 4 vCPUs (AMD EPYC).", "Together these used 6.2 vCPU-minutes."]}}